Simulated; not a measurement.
{"formula": "Cu2NiO4", "space_group": "Fdd2", "property": "altermagnetism and spin splitting", "method": {"name": "r²SCAN+U (U = 3 eV on Cu and 2.4 eV on Ni)", "program": "dft", "known_error": "Its classing of a given order agreed with a second analysis for all 137 antiferromagnets in our tests, so it is as sure as the calculated order and structure."}, "notes": ["These values belong to the calculated collinear order, which may well not be the real one, and another order would have others.", "The remaining notes are on the crystal's structure and ground state.", "In our tests on oxides of divalent Mn or Ni, the gap in r²SCAN with a U was mostly too narrow, by up to 1.8 eV.", "r²SCAN+U can choose the wrong magnetic order, or give one to a crystal that really has none.", "With a U, an order of the d orbitals can distort a crystal far more than it really does."], "structure": {"cell": {"a": 8.189, "b": 10.586, "c": 6.598}, "sites": [["Cu", "16b", 0.093, 0.1166, 0], ["Ni", "8a", 0, 0, 0.4476], ["O", "16b", 0.0679, 0.1235, 0.7214], ["O", "16b", 0.1211, 0.1244, 0.2718]], "relaxed_in": "r²SCAN+U (U = 3 eV on Cu and 2.4 eV on Ni)", "starting_structure": "a calculated one from the Alexandria database"}, "values": {"is_altermagnet": false, "largest_spin_moment_within_a_sphere_μB": 1.65, "best_other_order_less_best_altermagnet_meV_per_magnetic_atom": -4.2}, "ground_state": {"method": "r²SCAN+U", "program": "dft", "energy_above_hull_meV_per_atom": 126, "magnetic_order": "antiferromagnetic"}, "notes_on_the_results": {"notes": ["In the calculated order, spins are opposed in 3/4 of the Ni–Ni pairs at 3.73 Å and in half at 5.26 Å. The real crystal's pattern can be another.", "It isn't an altermagnet, since a translation takes one spin's atoms to the other's, which makes the two spins' bands the same at every k-point. Of the orders that were searched, the best altermagnet lies 4.2 meV per Ni higher. That compares the best order of each sort on the structure and k-points of the search's rougher runs, and so leaves out what each gains by relaxing.", "The remaining notes are on the crystal's structure and ground state.", "The crystal's relaxation began in space group I4_1/amd with 14 atoms in the primitive cell, and didn't keep that symmetry."]}}